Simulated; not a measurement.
{"formula": "BaSr2Cr2O8", "space_group": "C2", "property": "orbital make-up of the electronic states", "method": {"name": "r²SCAN+U (U = 1 eV on Cr), with Löwdin's projections of the states", "program": "our DFT code", "known_error": "In our tests on eleven compounds of Cr to Ni, VASP's U, which acts on other orbitals than our DFT code's, gave the d states 1 to 9 points more of the valence edge, in one made the lowest empty state another band's, and moved the d states' centre up by up to 0.4 eV and the anion's p down by up to 0.6 in the five where those were compared, while another choice of orbitals often changes a share by 10 to 60% of itself."}, "notes": ["Our DFT code projects the states on free atoms' orbitals, made orthogonal by Löwdin's method, and our own script averages over energy, so counts and shares are approximate.", "A shell's centre is the mean energy of the middle 80% of its filled states, over all its element's atoms, and its marks are the means around their 10% and 90% points. Its count includes its share of the bonds, so a formally empty shell has one too.", "What a shell has below the lowest energy that is counted, as in the 2s bands of N, O and F, is left out, so its count can be short.", "Energies are from the valence-band top, and states are counted down to −12 eV, or −17 for Ba 5p. A shell may have gaps between its marks, so its centre is a mean and needn't be a level. Weight in a distant band can pull a mark far out, and the centre too.", "The U lowers the filled states of the shell that it acts on and raises the empty ones, so these figures depend on its size.", "The shares of the highest filled and the lowest empty state are means over any states that are degenerate with them. Those within 0.3 eV can differ, since a flatter band nearby can outweigh that state.", "The rest of the states lies in shells that aren't named, such as most elements' outer s, or in no orbital, as between the atoms. Most metals' empty p shells aren't projected on, so their neighbours' counts and shares take in part of that weight.", "The empty d shells of Ba and Sr are projected on for the shares, and not for the counts.", "The d shells of Ba and Sr are wide enough to take in part of the neighbours' states, so their weight in the filled states can be too high.", "These states are calculated without spin–orbit coupling, which would split Ba 5p.", "The remaining notes are on the crystal's structure and ground state.", "r²SCAN+U can choose the wrong magnetic order, or give one to a crystal that really has none.", "With a U, an order of the d orbitals can distort a crystal far more than it really does."], "caution": "The crystal's structure or ground state is in some doubt; see the notes after the results.", "values": {"filled_shells": {"Ba 5p": {"electrons_per_atom": 5.9, "centre_eV": -12.05, "lower_mark_eV": -12.2, "upper_mark_eV": -10.7}, "Cr 3d": {"electrons_per_atom": 3.9, "centre_eV": -5.08, "lower_mark_eV": -6.0, "upper_mark_eV": -1.5}, "O 2p": {"electrons_per_atom": 4.9, "centre_eV": -4.1, "lower_mark_eV": -5.7, "upper_mark_eV": -2.6}}, "shares_within_0.3_eV_of_the_valence_band_top_percent": {"Cr 3d": 48, "O 2p": 44, "Sr 4d": 3, "Ba 5d": 1, "the rest": 4}, "shares_within_0.3_eV_of_the_conduction_band_bottom_percent": {"Cr 3d": 55, "O 2p": 37, "Sr 4d": 2, "Ba 5d": 1, "the rest": 4}, "shares_of_the_highest_filled_state_percent": {"O 2p": 48, "Cr 3d": 47, "Sr 4d": 1, "Ba 5d": 1, "the rest": 3}, "shares_of_the_lowest_empty_state_percent": {"Cr 3d": 56, "O 2p": 34, "Sr 4d": 3, "Ba 5d": 1, "the rest": 6}, "other_spins_edge_below_the_valence_band_top_eV": 2.35, "other_spins_edge_above_the_conduction_band_bottom_eV": 0.87, "top_and_bottom_have_opposite_spins": false}, "structure": {"cell": {"a": 9.695, "b": 5.607, "c": 7.567, "beta": 115.17}, "sites": [["Ba", "2a", 0, 0, 0], ["Sr", "4c", 0.2042, 0.0135, 0.6134], ["Cr", "4c", 0.0916, 0.511, 0.7741], ["O", "4c", 0.0181, 0.2647, 0.3136], ["O", "4c", 0.0205, 0.7559, 0.3153], ["O", "4c", 0.1734, 0.5322, 0.0204], ["O", "4c", 0.2258, 0.5072, 0.6852]], "relaxed_in": "r²SCAN+U (U = 1 eV on Cr)", "starting_structure": "a calculated one, made by putting other elements into a structure from the Materials Project or the Crystallography Open Database and relaxing it with the learned potential PET-OMat"}, "ground_state": {"method": "r²SCAN+U", "program": "our DFT code", "energy_above_hull_meV_per_atom": 1, "magnetic_order": "ferromagnetic", "kind_of_order_is_decided_in_this_method": false}, "notes_on_the_results": {"notes": ["The highest energy at which Ba 5p holds most of the states is −11.88 eV, and the next band begins 5.60 eV above that.", "The remaining notes are on the crystal's structure and ground state.", "The crystal's relaxation began in space group R-3m with 13 atoms in the primitive cell, and didn't keep that symmetry.", "The magnetic order is undecided, since the lowest states are too close to rank with confidence.", "The gap depends on the order: in r²SCAN+U and on the same k-points, another state, with opposed spins and no net moment, has a gap that is 0.12 eV wider.", "The electrons with a U may settle in several states, and this is the lowest that a search found in this cell.", "In our tests on oxides of tetravalent or pentavalent Cr, so narrow a gap in r²SCAN with a U was typically a quarter of HSE06's. So it may be several times too narrow, though the only one that we could set against measurement was too wide."]}, "run_times": {"this_property": ["Our DFT code, r²SCAN+U single point with density of states, 2 runs (13 atoms, 180 k-points, 1,152-point k-mesh for the density of states, spin-polarised): 1.8 min each on 16 vCPUs (AMD EPYC).", "Of these, the runs added for the analysis of the shells (methods run: r²SCAN+U) used 29 vCPU-minutes.", "Of these, the runs added for the analysis of the band edges (methods run: r²SCAN+U) used 28 vCPU-minutes.", "A calculation may also rest on runs that weren't added for it."]}}